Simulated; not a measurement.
{"formula": "Ti3Ru2Rh", "space_group": "P4/mmm", "property": "orbital make-up of the electronic states", "method": {"name": "r²SCAN, with Löwdin's projections of the states", "program": "our DFT code", "known_error": "In our tests on 61 crystals, our DFT code and VASP agreed within 0.05 eV on a centre and 1 point on a share nine times in ten, but another choice of orbitals often changes a share by 10 to 60% of itself, and typically moves a centre by 0.1 eV, or by 0.3 for an early metal's d and 0.7 for a metal's p."}, "notes": ["Our DFT code projects the states on free atoms' orbitals, made orthogonal by Löwdin's method, and our own script averages over energy, so counts and shares are approximate.", "A shell's centre is the mean energy of the middle 80% of its filled states, over all its element's atoms, and its marks are the means around their 10% and 90% points. Its count includes its share of the bonds, so a formally empty shell has one too.", "Energies are from the Fermi level, and states are counted down to −12 eV, or −17 for Ti 3d. A shell may have gaps between its marks, so its centre is a mean and needn't be a level. Weight in a distant band can pull a mark far out, and the centre too.", "Densities of states are of both spins, and are converged to about 5%, except beside narrow peaks and in dips. Those at the Fermi level are averaged over about 0.1 eV, so beside a steep edge they take in its tail.", "The rest of the states lies in shells that aren't named, such as most elements' outer s, or in no orbital, as between the atoms. Most metals' empty p shells aren't projected on, so their neighbours' counts and shares take in part of that weight."], "values": {"filled_shells": {"Ti 3d": {"electrons_per_atom": 2.7, "centre_eV": -3.0, "lower_mark_eV": -4.9, "upper_mark_eV": -0.8}, "Ru 4d": {"electrons_per_atom": 7.4, "centre_eV": -3.32, "lower_mark_eV": -4.9, "upper_mark_eV": -1.9}, "Rh 4d": {"electrons_per_atom": 8.3, "centre_eV": -3.72, "lower_mark_eV": -5.1, "upper_mark_eV": -2.0}}, "states_at_the_fermi_level_per_eV_per_atom": 0.52, "mean_states_per_eV_per_atom_in_ranges_from_the_fermi_level": {"−1.5 to 0 eV": 0.34, "−0.3 to 0 eV": 0.41, "0 to 0.3 eV": 0.74, "0 to 1.5 eV": 1.7}, "shares_at_the_fermi_level_percent": {"Ti 3d": 55, "Rh 4d": 20, "Ru 4d": 14, "the rest": 10}, "states_at_the_fermi_level_per_eV_per_atom_of_its_element": {"Ti 3d": 0.57, "Ru 4d": 0.22, "Rh 4d": 0.64}}, "structure": {"cell": {"a": 3.082, "c": 9.161}, "sites": [["Ti", "1a", 0, 0, 0], ["Ti", "2g", 0, 0, 0.3304], ["Ru", "2h", 0.5, 0.5, 0.1678], ["Rh", "1d", 0.5, 0.5, 0.5]], "relaxed_in": "r²SCAN", "starting_structure": "a calculated one from the Alexandria database"}, "ground_state": {"method": "r²SCAN", "program": "our DFT code", "energy_above_hull_meV_per_atom": 7, "magnetic_order": "none"}, "notes_on_the_results": {"notes": ["Within 1.5 eV of the Fermi level the density of states, per eV and atom and averaged over about 0.1 eV, is highest (2.22) at +0.95 eV. Within 1.5 eV of the Fermi level it is lowest (0.23) at −0.60 eV."]}, "run_times": {"this_property": ["Our DFT code, r²SCAN single point with density of states (6 atoms, 576 k-points, 3,087-point k-mesh for the density of states): 31 s on 4 vCPUs (AMD EPYC)."]}}